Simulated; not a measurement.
{"material": "MoRh₃ on GaN(10-10)", "family": "contacts to nitride semiconductors", "design": {"semiconductor": "GaN", "face": "(10-10)", "contact": "MoRh3"}, "name": "MoRh₃ on GaN(10-10)", "semiconductor": "GaN", "semiconductor_face": "(10-10)", "contact": "MoRh3", "contact_structure": "relaxed from COD 1523677", "contact_space_group": "P6_3/mmc", "spin": "none, so any magnetic order is left out", "terminating_element": null, "segregated_element": null, "method": "Periodic cells of alternating semiconductor and contact, each with two interfaces and its own orientation of the contact, which takes the strain. The learned potential PET-MAD chose each cell's endings and arrangement. Our DFT code then relaxed all but the semiconductor's middle in r²SCAN (PAW, 480 eV). A barrier joins r²SCAN's Fermi level to the bulk's HSE06 band edges through the electrostatic potential in that middle, with spin–orbit coupling in the valence edge. It and the interface energy are means of the cell's two interfaces. The interface energy is against the bulk semiconductor and the strained contact, whose strain energy is the learned potential's, at the chemical potentials given, which are in the middle of any range that is left free, and against the pure element for any added atoms. That with no reservoir has each cell at the potentials that favour it least, of those that the two crystals allow. A relaxation has settled once its forces are under 0.12 eV/Å and the next step promises under 0.03 eV, or once they are under 0.35 eV/Å and two steps have gained under 0.03 eV.", "check_against_measurements": {"summary": "This method failed its comparison with measurements on such contacts. Against published electron barriers of 13 contacts on GaN and AlN, it was 1.16 eV off (root mean square), though studies of n-type and p-type layers differ by more than that among themselves. Within one study, the difference between two contacts was 1.00 eV off, which is worse than the 0.42 eV of predicting none. AlGaN₂, BN, most compounds and interface energies are unchecked. That comparison came before the search was made to favour stoichiometric faces, and a rerun of most of its cases was still worse than predicting none. The calculated gaps of GaN and AlN are 3.15 and 5.61 eV, against a measured 3.43 (Liu et al., MRS Proceedings) and 6.02 (Physical Review B 82, 075208, 2010). So these values are this method's, and aren't known to be a real contact's.", "properties": {}}, "notes": ["every interface is clean and at 0 K; the search lets the outer 3 to 4 Å of each crystal mix, which for a reactive metal can take up most or all of the contact, as that may be only 11 Å thick", "the search is short and can miss the lowest arrangement, and the barriers have no image lowering or band bending", "the k-mesh is shifted to leave out the zone's centre, so states at a band's very edge aren't sampled; a negative barrier means that the Fermi level lies in the band, and its size is rough", "VASP supplied the band edges' small steps from the k-mesh to the true extrema, and the spin–orbit shift", "in choosing the cells, any more or less N than a stoichiometric face has was priced at whichever end of the semiconductor's range of chemical potentials favours it least"], "electron_barrier_eV": 1.39, "hole_barrier_eV": 1.76, "hse06_band_gap_eV": 3.15, "interface_energy_J_per_m2": 2.24, "interface_energy_with_no_reservoir_J_per_m2": 2.3, "values_are": "means over the cells", "cells_without_a_result": 0, "barrier_standard_error_eV": 0.16, "barrier_standard_error_is": "from the 0.27 eV by which such a contact's cells usually scatter", "chemical_potentials_against_the_elements_eV": {"Ga": -0.65, "N": -0.65, "Mo": -0.52, "Rh": -0.17}, "cells": [{"contact_face": "(10-10)", "contact_strains_percent": [-2.0, -4.9], "area_angstrom2": 66.2, "formula": "Ga64Mo18N64Rh54", "electron_barrier_eV": 1.36, "hole_barrier_eV": 1.79, "interface_energy_J_per_m2": 2.04, "k_mesh": [6, 2, 1], "largest_force_eV_per_angstrom": 0.056, "relaxation_settled": true, "thickest_mixed_layer_angstrom": 0.0, "contact_atoms": 72, "contact_atoms_over_3.6_angstrom_from_the_semiconductors": 50, "structure_from_the_learned_potential": {"lattice_angstrom": [[0.0, 5.194, 0.0], [-12.754, 0.0, 0.0], [1.076, -2.579, 37.339]], "species": ["Mo", "Mo", "Mo", "Rh", "Rh", "Rh", "Rh", "Rh", "Rh", "Rh", "Rh", "Rh", "Rh", "Rh", "Rh", "Rh", "Rh", "Rh", "Mo", "Mo", "Mo", "Ga", "Ga", "N", "N", "N", "N", "Ga", "Ga", "Ga", "Ga", "Ga", "N", "N", "N", "N", "Ga", "N", "N", "N", "Ga", "Ga", "Ga", "Ga", "N", "N", "N", "Ga", "Ga", "N", "N", "Ga", "Ga", "Ga", "N", "Ga", "N", "Ga", "N", "Ga", "N", "Ga", "N", "Ga", "N", "Ga", "N", "Ga", "N", "Ga", "N", "Ga", "N", "Ga", "N", "Ga", "N", "Ga", "N", "Ga", "N", "Ga", "N", "Ga", "N", "Ga", "N", "Ga", "N", "Ga", "N", "Ga", "N", "Ga", "N", "Ga", "N", "Ga", "N", "Ga", "N", "Ga", "N", "Ga", "N", "Ga", "N", "Ga", "N", "Ga", "N", "Ga", "N", "Ga", "N", "Ga", "N", "Ga", "Ga", "N", "N", "Ga", "Ga", "N", "N", "N", "Ga", "Ga", "Ga", "Ga", "N", "N", "N", "Ga", "N", "N", "N", "N", "Ga", "Ga", "Ga", "Ga", "Ga", "N", "N", "N", "N", "Ga", "Ga", "Mo", "Mo", "Mo", "Rh", "Rh", "Rh", "Rh", "Rh", "Rh", "Rh", "Rh", "Rh", "Rh", "Rh", "Rh", "Rh", "Rh", "Rh", "Mo", "Mo", "Mo", "Rh", "Rh", "Rh", "Rh", "Rh", "Rh", "Mo", "Mo", "Mo", "Rh", "Rh", "Rh", "Rh", "Rh", "Rh", "Rh", "Rh", "Rh", "Rh", "Rh", "Rh", "Mo", "Mo", "Mo", "Rh", "Rh", "Rh", "Rh", "Rh", "Rh"], "cartesian_positions_angstrom": [[-9.575, 3.234, -15.429], [-5.31, 3.228, -15.364], [-1.081, 3.227, -15.373], [-7.443, 1.928, -14.705], [-11.702, 1.927, -14.712], [-7.441, 4.533, -14.678], [-11.705, 4.532, -14.685], [-3.193, 1.924, -14.595], [-3.193, 4.527, -14.566], [-9.572, 1.927, -13.086], [-9.573, 4.505, -13.068], [-5.328, 1.933, -13.01], [-1.057, 1.934, -13.014], [-5.339, 4.502, -12.98], [-1.048, 4.503, -12.985], [-7.441, 0.644, -12.359], [-11.702, 0.643, -12.362], [-3.192, 0.614, -12.194], [-7.562, 3.188, -12.041], [-11.578, 3.185, -12.042], [-3.194, 3.174, -11.893], [-1.666, 5.218, -10.18], [-4.711, 5.218, -10.179], [-4.616, 3.26, -10.123], [-1.763, 3.261, -10.122], [-11.227, 3.255, -10.112], [-7.906, 3.256, -10.11], [-11.186, 0.098, -10.101], [-7.946, 0.098, -10.096], [-6.226, 2.588, -9.26], [-0.151, 2.589, -9.259], [-9.566, 2.603, -9.255], [-0.073, 0.644, -9.203], [-6.304, 0.644, -9.203], [-9.567, 0.656, -9.195], [-3.189, 0.655, -9.093], [-3.188, 2.573, -9.032], [-6.352, 3.227, -7.405], [-0.026, 3.227, -7.405], [-9.566, 3.236, -7.416], [-0.03, 5.186, -7.358], [-6.347, 5.186, -7.358], [-9.566, 5.192, -7.345], [-3.188, 5.18, -7.29], [-3.189, 3.239, -7.244], [-7.962, 0.634, -6.46], [-11.171, 0.634, -6.46], [-7.961, 2.595, -6.476], [-11.17, 2.595, -6.476], [-1.588, 0.64, -6.407], [-4.79, 0.639, -6.407], [-4.799, 2.588, -6.399], [-1.578, 2.589, -6.399], [-4.785, -0.002, -4.575], [-4.79, 3.242, -4.58], [-1.591, -0.002, -4.575], [-1.588, 3.242, -4.58], [-11.162, 0.002, -4.601], [-11.16, 3.235, -4.63], [-7.968, 0.002, -4.601], [-7.971, 3.235, -4.63], [-6.377, 2.599, -3.682], [-6.377, 0.642, -3.682], [-3.188, 2.599, -3.682], [-3.188, 0.642, -3.682], [0.0, 2.599, -3.682], [0.0, 0.642, -3.682], [-9.565, 2.599, -3.682], [-9.565, 0.642, -3.682], [-3.188, 0.002, -1.841], [-3.188, 3.239, -1.841], [0.0, 0.002, -1.841], [0.0, 3.239, -1.841], [-9.565, 0.002, -1.841], [-9.565, 3.239, -1.841], [-6.377, 0.002, -1.841], [-6.377, 3.239, -1.841], [-4.783, 2.599, -0.92], [-4.783, 0.642, -0.92], [-1.594, 2.599, -0.92], [-1.594, 0.642, -0.92], [-11.16, 2.599, -0.92], [-11.16, 0.642, -0.92], [-7.971, 2.599, -0.92], [-7.971, 0.642, -0.92], [-1.594, 0.002, 0.92], [-1.594, 3.239, 0.92], [-11.16, 0.002, 0.92], [-11.16, 3.239, 0.92], [-7.971, 0.002, 0.92], [-7.971, 3.239, 0.92], [-4.783, 0.002, 0.92], [-4.783, 3.239, 0.92], [-3.188, 2.599, 1.841], [-3.188, 0.642, 1.841], [0.0, 2.599, 1.841], [0.0, 0.642, 1.841], [-9.565, 2.599, 1.841], [-9.565, 0.642, 1.841], [-6.377, 2.599, 1.841], [-6.377, 0.642, 1.841], [0.0, 0.002, 3.682], [0.0, 3.239, 3.682], [-9.565, 0.002, 3.682], [-9.565, 3.239, 3.682], [-6.377, 0.002, 3.682], [-6.377, 3.239, 3.682], [-3.188, 0.002, 3.682], [-3.188, 3.239, 3.682], [-1.596, 2.598, 4.576], [-1.602, 0.647, 4.58], [-11.157, 2.598, 4.576], [-11.153, 0.647, 4.58], [-7.973, 2.601, 4.602], [-7.972, 0.64, 4.629], [-4.779, 2.601, 4.602], [-4.782, 0.64, 4.629], [-1.61, 5.193, 6.399], [-11.143, 5.192, 6.4], [-1.601, 3.244, 6.407], [-11.152, 3.244, 6.407], [-4.771, 5.2, 6.476], [-7.981, 5.2, 6.476], [-4.771, 3.239, 6.46], [-7.981, 3.238, 6.46], [0.0, 0.651, 7.244], [0.001, 2.593, 7.291], [-6.375, 2.605, 7.345], [-9.594, 2.599, 7.358], [-3.157, 2.599, 7.359], [-3.163, 0.64, 7.405], [-9.59, 0.64, 7.405], [-6.376, 0.649, 7.414], [-0.0, 5.184, 9.035], [0.001, 3.266, 9.093], [-6.375, 3.268, 9.194], [-9.636, 3.255, 9.202], [-3.115, 3.257, 9.203], [-6.373, 5.216, 9.254], [-3.037, 5.201, 9.26], [-9.714, 5.2, 9.262], [-7.994, 2.712, 10.098], [-4.755, 2.712, 10.099], [-4.715, 0.674, 10.113], [-8.034, 0.674, 10.111], [-11.327, 0.679, 10.123], [-1.427, 0.681, 10.124], [-11.229, 2.636, 10.179], [-1.521, 2.638, 10.181], [-12.749, 0.596, 11.893], [-4.364, 0.607, 12.043], [-8.38, 0.607, 12.041], [-12.751, 3.23, 12.191], [-4.241, 3.258, 12.36], [-8.501, 3.26, 12.357], [-10.604, 1.924, 12.973], [-2.141, 1.923, 12.98], [-2.131, 4.549, 13.016], [-10.614, 4.55, 13.009], [-6.371, 1.926, 13.062], [-6.37, 4.541, 13.085], [-12.751, 1.946, 14.56], [-12.75, 4.538, 14.593], [-4.24, 1.951, 14.68], [-8.504, 1.951, 14.673], [-4.242, 4.54, 14.71], [-8.501, 4.541, 14.703], [-2.111, 0.647, 15.371], [-10.637, 0.647, 15.364], [-6.372, 0.654, 15.427], [-2.105, 3.241, 15.474], [-6.371, 3.243, 15.518], [-10.641, 3.241, 15.46], [-12.754, 0.655, 16.992], [-4.237, 0.657, 17.06], [-8.502, 0.658, 17.047], [-12.753, 3.249, 17.034], [-4.237, 3.25, 17.074], [-8.505, 3.251, 17.058], [-2.112, 4.556, 17.878], [-6.367, 4.556, 17.889], [-10.636, 4.556, 17.856], [-2.112, 1.944, 17.881], [-6.366, 1.945, 17.891], [-10.636, 1.944, 17.859], [-12.756, 4.558, 19.455], [-4.233, 4.557, 19.477], [-8.502, 4.558, 19.444], [-12.756, 1.946, 19.456], [-4.232, 1.947, 19.478], [-8.502, 1.947, 19.446], [-2.118, 3.25, 20.303], [-6.365, 3.252, 20.28], [-10.634, 3.251, 20.262], [-2.115, 0.656, 20.345], [-6.368, 0.658, 20.289], [-10.632, 0.658, 20.276], [-12.763, 3.244, 21.86], [-4.228, 3.244, 21.875], [-8.498, 3.246, 21.819]]}, "structure_relaxed_in_r2scan": {"lattice_angstrom": [[0.0, 5.194, 0.0], [-12.754, 0.0, 0.0], [1.057, -2.59, 37.402]], "species": ["Mo", "Mo", "Mo", "Rh", "Rh", "Rh", "Rh", "Rh", "Rh", "Rh", "Rh", "Rh", "Rh", "Rh", "Rh", "Rh", "Rh", "Rh", "Mo", "Mo", "Mo", "Ga", "Ga", "N", "N", "N", "N", "Ga", "Ga", "Ga", "Ga", "Ga", "N", "N", "N", "N", "Ga", "N", "N", "N", "Ga", "Ga", "Ga", "Ga", "N", "N", "N", "Ga", "Ga", "N", "N", "Ga", "Ga", "Ga", "N", "Ga", "N", "Ga", "N", "Ga", "N", "Ga", "N", "Ga", "N", "Ga", "N", "Ga", "N", "Ga", "N", "Ga", "N", "Ga", "N", "Ga", "N", "Ga", "N", "Ga", "N", "Ga", "N", "Ga", "N", "Ga", "N", "Ga", "N", "Ga", "N", "Ga", "N", "Ga", "N", "Ga", "N", "Ga", "N", "Ga", "N", "Ga", "N", "Ga", "N", "Ga", "N", "Ga", "N", "Ga", "N", "Ga", "N", "Ga", "N", "Ga", "N", "Ga", "Ga", "N", "N", "Ga", "Ga", "N", "N", "N", "Ga", "Ga", "Ga", "Ga", "N", "N", "N", "Ga", "N", "N", "N", "N", "Ga", "Ga", "Ga", "Ga", "Ga", "N", "N", "N", "N", "Ga", "Ga", "Mo", "Mo", "Mo", "Rh", "Rh", "Rh", "Rh", "Rh", "Rh", "Rh", "Rh", "Rh", "Rh", "Rh", "Rh", "Rh", "Rh", "Rh", "Mo", "Mo", "Mo", "Rh", "Rh", "Rh", "Rh", "Rh", "Rh", "Mo", "Mo", "Mo", "Rh", "Rh", "Rh", "Rh", "Rh", "Rh", "Rh", "Rh", "Rh", "Rh", "Rh", "Rh", "Mo", "Mo", "Mo", "Rh", "Rh", "Rh", "Rh", "Rh", "Rh"], "cartesian_positions_angstrom": [[-9.562, 3.243, -15.426], [-5.288, 3.242, -15.33], [-1.076, 3.241, -15.334], [-7.424, 1.946, -14.719], [-11.696, 1.947, -14.727], [-7.426, 4.547, -14.701], [-11.694, 4.545, -14.708], [-3.181, 1.939, -14.592], [-3.181, 4.539, -14.564], [-9.56, 1.94, -13.118], [-9.56, 4.534, -13.104], [-5.324, 1.945, -13.022], [-1.04, 1.942, -13.029], [-5.341, 4.532, -12.998], [-1.023, 4.532, -13.004], [-7.449, 0.662, -12.37], [-11.668, 0.663, -12.378], [-3.182, 0.641, -12.194], [-7.569, 3.21, -12.071], [-11.556, 3.211, -12.078], [-3.174, 3.197, -11.93], [-1.688, 5.216, -10.178], [-4.697, 5.214, -10.182], [-4.615, 3.264, -10.116], [-1.77, 3.264, -10.115], [-11.227, 3.255, -10.138], [-7.909, 3.256, -10.134], [-11.198, 0.095, -10.11], [-7.94, 0.096, -10.107], [-6.227, 2.593, -9.265], [-0.154, 2.594, -9.267], [-9.568, 2.603, -9.257], [-0.08, 0.651, -9.2], [-6.303, 0.651, -9.199], [-9.569, 0.657, -9.197], [-3.193, 0.659, -9.068], [-3.193, 2.579, -9.035], [-6.355, 3.234, -7.404], [-0.026, 3.234, -7.406], [-9.567, 3.24, -7.415], [-0.033, 5.192, -7.365], [-6.347, 5.192, -7.364], [-9.567, 5.197, -7.355], [-3.191, 5.182, -7.282], [-3.19, 3.244, -7.232], [-7.964, 0.638, -6.46], [-11.171, 0.638, -6.46], [-7.962, 2.598, -6.481], [-11.172, 2.598, -6.481], [-1.585, 0.642, -6.4], [-4.795, 0.642, -6.399], [-4.8, 2.59, -6.4], [-1.58, 2.59, -6.402], [-4.786, -0.003, -4.578], [-4.791, 3.241, -4.576], [-1.591, -0.003, -4.578], [-1.586, 3.241, -4.577], [-11.163, 0.002, -4.608], [-11.16, 3.235, -4.628], [-7.968, 0.002, -4.608], [-7.971, 3.235, -4.628], [-6.377, 2.599, -3.682], [-6.377, 0.642, -3.682], [-3.188, 2.599, -3.682], [-3.188, 0.642, -3.682], [0.0, 2.599, -3.682], [0.0, 0.642, -3.682], [-9.565, 2.599, -3.682], [-9.565, 0.642, -3.682], [-3.188, 0.002, -1.841], [-3.188, 3.239, -1.841], [0.0, 0.002, -1.841], [0.0, 3.239, -1.841], [-9.565, 0.002, -1.841], [-9.565, 3.239, -1.841], [-6.377, 0.002, -1.841], [-6.377, 3.239, -1.841], [-4.783, 2.599, -0.92], [-4.783, 0.642, -0.92], [-1.594, 2.599, -0.92], [-1.594, 0.642, -0.92], [-11.16, 2.599, -0.92], [-11.16, 0.642, -0.92], [-7.971, 2.599, -0.92], [-7.971, 0.642, -0.92], [-1.594, 0.002, 0.92], [-1.594, 3.239, 0.92], [-11.16, 0.002, 0.92], [-11.16, 3.239, 0.92], [-7.971, 0.002, 0.92], [-7.971, 3.239, 0.92], [-4.783, 0.002, 0.92], [-4.783, 3.239, 0.92], [-3.188, 2.599, 1.841], [-3.188, 0.642, 1.841], [0.0, 2.599, 1.841], [0.0, 0.642, 1.841], [-9.565, 2.599, 1.841], [-9.565, 0.642, 1.841], [-6.377, 2.599, 1.841], [-6.377, 0.642, 1.841], [0.0, 0.002, 3.682], [0.0, 3.239, 3.682], [-9.565, 0.002, 3.682], [-9.565, 3.239, 3.682], [-6.377, 0.002, 3.682], [-6.377, 3.239, 3.682], [-3.188, 0.002, 3.682], [-3.188, 3.239, 3.682], [-1.597, 2.595, 4.577], [-1.602, 0.645, 4.575], [-11.156, 2.595, 4.577], [-11.151, 0.646, 4.575], [-7.974, 2.6, 4.607], [-7.971, 0.639, 4.627], [-4.779, 2.6, 4.607], [-4.782, 0.639, 4.627], [-1.609, 5.189, 6.4], [-11.142, 5.189, 6.399], [-1.603, 3.241, 6.398], [-11.147, 3.241, 6.397], [-4.77, 5.198, 6.479], [-7.981, 5.197, 6.479], [-4.771, 3.238, 6.458], [-7.979, 3.238, 6.458], [0.002, 0.65, 7.229], [0.002, 2.588, 7.28], [-6.375, 2.603, 7.351], [-9.595, 2.598, 7.361], [-3.155, 2.598, 7.362], [-3.163, 0.64, 7.402], [-9.588, 0.64, 7.401], [-6.375, 0.646, 7.411], [0.005, 5.18, 9.032], [0.004, 3.26, 9.065], [-6.373, 3.259, 9.192], [-9.639, 3.253, 9.194], [-3.108, 3.253, 9.196], [-6.373, 5.205, 9.253], [-3.034, 5.195, 9.263], [-9.715, 5.195, 9.262], [-8.001, 2.698, 10.101], [-4.745, 2.697, 10.105], [-4.715, 0.664, 10.132], [-8.033, 0.665, 10.129], [-11.327, 0.672, 10.112], [-1.419, 0.672, 10.111], [-11.244, 2.622, 10.178], [-1.502, 2.623, 10.175], [-12.765, 0.608, 11.925], [-4.384, 0.622, 12.072], [-8.372, 0.621, 12.066], [-12.757, 3.247, 12.186], [-4.272, 3.268, 12.37], [-8.49, 3.267, 12.363], [-10.598, 1.943, 12.99], [-2.162, 1.943, 12.996], [-2.145, 4.547, 13.022], [-10.615, 4.55, 13.015], [-6.379, 1.945, 13.096], [-6.379, 4.545, 13.11], [-12.757, 1.949, 14.555], [-12.757, 4.544, 14.584], [-4.244, 1.956, 14.7], [-8.512, 1.958, 14.693], [-4.242, 4.552, 14.718], [-8.514, 4.551, 14.711], [-2.109, 0.652, 15.326], [-10.65, 0.652, 15.322], [-6.376, 0.654, 15.417], [-2.1, 3.247, 15.532], [-6.376, 3.25, 15.566], [-10.661, 3.248, 15.512], [-12.763, 0.662, 16.978], [-4.24, 0.662, 17.071], [-8.509, 0.662, 17.064], [-12.759, 3.255, 17.081], [-4.242, 3.255, 17.108], [-8.51, 3.256, 17.082], [-2.124, 4.563, 17.923], [-6.373, 4.562, 17.926], [-10.637, 4.562, 17.893], [-2.122, 1.95, 17.923], [-6.373, 1.95, 17.925], [-10.638, 1.951, 17.893], [-12.758, 4.562, 19.47], [-4.244, 4.561, 19.499], [-8.508, 4.562, 19.467], [-12.759, 1.95, 19.47], [-4.243, 1.95, 19.5], [-8.508, 1.95, 19.468], [-2.122, 3.255, 20.312], [-6.371, 3.255, 20.312], [-10.639, 3.255, 20.285], [-2.118, 0.661, 20.415], [-6.372, 0.661, 20.329], [-10.642, 0.662, 20.322], [-12.782, 3.246, 21.86], [-4.221, 3.247, 21.881], [-8.505, 3.249, 21.827]]}}, {"contact_face": "(0001)", "contact_strains_percent": [1.1, -4.9], "area_angstrom2": 49.7, "formula": "Ga48Mo12N48Rh36", "electron_barrier_eV": 1.27, "hole_barrier_eV": 1.88, "interface_energy_J_per_m2": 2.3, "rough_electron_barriers_at_the_semiconductors_upper_and_lower_faces_from_the_field_in_its_middle_eV": [1.16, 1.39], "k_mesh": [6, 4, 1], "largest_force_eV_per_angstrom": 0.048, "relaxation_settled": true, "thickest_mixed_layer_angstrom": 0.0, "contact_atoms": 48, "contact_atoms_over_3.6_angstrom_from_the_semiconductors": 32, "structure_from_the_learned_potential": {"lattice_angstrom": [[0.0, 5.194, 0.0], [-9.565, 0.0, 0.0], [-3.463, 0.917, 35.808]], "species": ["Mo", "Rh", "Rh", "Mo", "Rh", "Rh", "Rh", "Rh", "Mo", "Rh", "Rh", "Rh", "Rh", "Mo", "Rh", "Rh", "Ga", "N", "N", "Ga", "Ga", "N", "Ga", "N", "Ga", "Ga", "N", "N", "N", "Ga", "N", "Ga", "N", "Ga", "N", "N", "Ga", "Ga", "N", "Ga", "Ga", "N", "Ga", "N", "Ga", "N", "Ga", "N", "Ga", "N", "Ga", "N", "Ga", "N", "Ga", "N", "Ga", "N", "Ga", "N", "Ga", "N", "Ga", "N", "Ga", "N", "Ga", "N", "Ga", "N", "Ga", "N", "Ga", "N", "Ga", "N", "Ga", "N", "Ga", "N", "Ga", "N", "Ga", "N", "Ga", "N", "Ga", "N", "Ga", "Ga", "Ga", "N", "N", "N", "N", "N", "Ga", "Ga", "Ga", "N", "Ga", "Ga", "N", "N", "N", "Ga", "N", "N", "Ga", "N", "Ga", "Ga", "Rh", "Mo", "Mo", "Rh", "Rh", "Rh", "Rh", "Rh", "Rh", "Rh", "Rh", "Rh", "Rh", "Rh", "Mo", "Mo", "Rh", "Rh", "Rh", "Rh", "Rh", "Rh", "Mo", "Mo", "Mo", "Mo", "Rh", "Rh", "Rh", "Rh", "Rh", "Rh"], "cartesian_positions_angstrom": [[-0.019, 1.051, -14.575], [-2.385, 4.973, -14.582], [-7.241, 4.945, -14.591], [-4.784, 3.653, -14.509], [-4.813, 1.086, -14.567], [-7.228, 2.37, -14.555], [-0.075, 3.568, -14.492], [-2.48, 2.372, -14.49], [-6.399, 1.088, -12.51], [-3.87, 4.94, -12.448], [-8.81, 4.964, -12.451], [-6.325, 3.814, -12.424], [-1.534, 1.085, -12.401], [-1.603, 3.567, -12.205], [-4.197, 2.368, -12.068], [-8.488, 2.377, -11.994], [-4.759, 5.157, -10.125], [-1.592, 3.33, -10.144], [-4.75, 3.176, -10.136], [-8.014, 5.202, -10.099], [-1.574, 0.109, -10.069], [-8.016, 3.22, -10.087], [-6.378, 2.565, -9.263], [-6.373, 0.611, -9.236], [-3.168, 2.603, -9.212], [-0.026, 2.612, -9.191], [-3.189, 0.657, -9.157], [-0.002, 0.672, -9.113], [-6.375, 3.221, -7.402], [-6.376, 5.177, -7.365], [-3.181, 3.238, -7.363], [-3.184, 5.191, -7.327], [-0.012, 3.242, -7.343], [-0.004, 5.192, -7.304], [-4.791, 0.635, -6.443], [-7.957, 0.637, -6.436], [-4.786, 2.594, -6.454], [-7.965, 2.596, -6.451], [-1.601, 0.644, -6.412], [-1.598, 2.598, -6.423], [-4.785, -0.0, -4.597], [-4.784, 3.235, -4.612], [-1.596, -0.001, -4.581], [-1.596, 3.24, -4.592], [-7.967, -0.001, -4.593], [-7.97, 3.236, -4.609], [-6.377, 2.599, -3.682], [-6.377, 0.642, -3.682], [-3.188, 2.599, -3.682], [-3.188, 0.642, -3.682], [0.0, 2.599, -3.682], [0.0, 0.642, -3.682], [-3.188, 0.002, -1.841], [-3.188, 3.239, -1.841], [0.0, 0.002, -1.841], [0.0, 3.239, -1.841], [-6.377, 0.002, -1.841], [-6.377, 3.239, -1.841], [-4.783, 2.599, -0.92], [-4.783, 0.642, -0.92], [-1.594, 2.599, -0.92], [-1.594, 0.642, -0.92], [-7.971, 2.599, -0.92], [-7.971, 0.642, -0.92], [-1.594, 0.002, 0.92], [-1.594, 3.239, 0.92], [-7.971, 0.002, 0.92], [-7.971, 3.239, 0.92], [-4.783, 0.002, 0.92], [-4.783, 3.239, 0.92], [-3.188, 2.599, 1.841], [-3.188, 0.642, 1.841], [0.0, 2.599, 1.841], [0.0, 0.642, 1.841], [-6.377, 2.599, 1.841], [-6.377, 0.642, 1.841], [0.0, 0.002, 3.682], [0.0, 3.239, 3.682], [-6.377, 0.002, 3.682], [-6.377, 3.239, 3.682], [-3.188, 0.002, 3.682], [-3.188, 3.239, 3.682], [-1.594, 2.597, 4.588], [-1.594, 0.643, 4.59], [-7.968, 2.6, 4.594], [-7.968, 0.643, 4.607], [-4.784, 2.601, 4.597], [-4.788, 0.643, 4.611], [-1.594, 5.189, 6.412], [-7.96, 5.2, 6.442], [-4.794, 5.204, 6.45], [-1.594, 3.236, 6.429], [-7.961, 3.244, 6.437], [-4.79, 3.247, 6.443], [-0.002, 0.637, 7.335], [-3.183, 0.644, 7.336], [-9.56, 2.588, 7.328], [-3.19, 2.596, 7.34], [-6.376, 2.618, 7.366], [-6.383, 0.658, 7.416], [-0.036, 5.167, 9.152], [-3.133, 5.185, 9.156], [-9.552, 3.23, 9.153], [-3.184, 3.248, 9.168], [-6.381, 3.292, 9.216], [-6.392, 5.246, 9.271], [-1.584, 0.631, 10.088], [-4.705, 0.714, 10.093], [-1.572, 2.647, 10.147], [-8.055, 0.644, 10.153], [-7.971, 2.689, 10.172], [-4.781, 2.758, 10.188], [-1.638, 4.752, 11.947], [-4.292, 0.654, 12.01], [-8.716, 0.664, 12.067], [-6.465, 2.023, 12.382], [-8.932, 3.237, 12.464], [-4.027, 3.428, 12.519], [-6.474, 4.581, 12.566], [-1.76, 2.076, 12.578], [-7.533, 0.716, 14.546], [-0.314, 4.624, 14.544], [-2.714, 0.644, 14.573], [-5.038, 1.938, 14.616], [-7.484, 3.303, 14.685], [-2.657, 3.258, 14.714], [-0.32, 1.982, 14.709], [-5.091, 4.564, 14.716], [-1.113, 0.668, 16.844], [-5.888, 3.258, 16.845], [-8.262, 1.968, 16.845], [-3.488, 4.573, 16.867], [-1.086, 3.291, 16.86], [-5.896, 0.682, 16.85], [-3.484, 1.952, 16.812], [-8.281, 4.59, 16.807], [-0.3, 1.983, 19.04], [-5.085, 4.57, 19.078], [-2.691, 0.661, 19.057], [-7.458, 3.276, 19.042], [-2.681, 3.274, 19.048], [-7.458, 0.684, 19.051], [-5.06, 1.989, 19.053], [-0.267, 4.579, 19.049]]}, "structure_relaxed_in_r2scan": {"lattice_angstrom": [[0.0, 5.194, 0.0], [-9.565, 0.0, 0.0], [-3.426, 0.908, 35.804]], "species": ["Mo", "Rh", "Rh", "Mo", "Rh", "Rh", "Rh", "Rh", "Mo", "Rh", "Rh", "Rh", "Rh", "Mo", "Rh", "Rh", "Ga", "N", "N", "Ga", "Ga", "N", "Ga", "N", "Ga", "Ga", "N", "N", "N", "Ga", "N", "Ga", "N", "Ga", "N", "N", "Ga", "Ga", "N", "Ga", "Ga", "N", "Ga", "N", "Ga", "N", "Ga", "N", "Ga", "N", "Ga", "N", "Ga", "N", "Ga", "N", "Ga", "N", "Ga", "N", "Ga", "N", "Ga", "N", "Ga", "N", "Ga", "N", "Ga", "N", "Ga", "N", "Ga", "N", "Ga", "N", "Ga", "N", "Ga", "N", "Ga", "N", "Ga", "N", "Ga", "N", "Ga", "N", "Ga", "Ga", "Ga", "N", "N", "N", "N", "N", "Ga", "Ga", "Ga", "N", "Ga", "Ga", "N", "N", "N", "Ga", "N", "N", "Ga", "N", "Ga", "Ga", "Rh", "Mo", "Mo", "Rh", "Rh", "Rh", "Rh", "Rh", "Rh", "Rh", "Rh", "Rh", "Rh", "Rh", "Mo", "Mo", "Rh", "Rh", "Rh", "Rh", "Rh", "Rh", "Mo", "Mo", "Mo", "Mo", "Rh", "Rh", "Rh", "Rh", "Rh", "Rh"], "cartesian_positions_angstrom": [[-0.037, 1.061, -14.518], [-2.419, 4.964, -14.642], [-7.24, 4.931, -14.587], [-4.795, 3.64, -14.509], [-4.854, 1.065, -14.589], [-7.25, 2.358, -14.563], [-0.113, 3.578, -14.518], [-2.503, 2.37, -14.508], [-6.428, 1.077, -12.508], [-3.88, 4.917, -12.479], [-8.824, 4.96, -12.466], [-6.322, 3.785, -12.432], [-1.575, 1.038, -12.436], [-1.654, 3.551, -12.154], [-4.198, 2.352, -12.082], [-8.483, 2.376, -11.996], [-4.736, 5.16, -10.157], [-1.584, 3.348, -10.133], [-4.754, 3.175, -10.133], [-8.012, 5.203, -10.121], [-1.558, 0.146, -10.092], [-8.004, 3.227, -10.073], [-6.374, 2.572, -9.253], [-6.362, 0.614, -9.246], [-3.173, 2.606, -9.21], [-0.012, 2.625, -9.178], [-3.179, 0.665, -9.151], [0.011, 0.686, -9.106], [-6.371, 3.227, -7.391], [-6.37, 5.182, -7.376], [-3.178, 3.244, -7.359], [-3.179, 5.196, -7.334], [-0.009, 3.252, -7.332], [-0.001, 5.202, -7.307], [-4.788, 0.638, -6.443], [-7.949, 0.642, -6.435], [-4.782, 2.595, -6.454], [-7.962, 2.598, -6.449], [-1.597, 0.65, -6.408], [-1.597, 2.601, -6.423], [-4.785, 0.0, -4.601], [-4.783, 3.236, -4.609], [-1.596, 0.0, -4.583], [-1.596, 3.242, -4.588], [-7.966, 0.0, -4.597], [-7.969, 3.238, -4.605], [-6.377, 2.599, -3.682], [-6.377, 0.642, -3.682], [-3.188, 2.599, -3.682], [-3.188, 0.642, -3.682], [0.0, 2.599, -3.682], [0.0, 0.642, -3.682], [-3.188, 0.002, -1.841], [-3.188, 3.239, -1.841], [0.0, 0.002, -1.841], [0.0, 3.239, -1.841], [-6.377, 0.002, -1.841], [-6.377, 3.239, -1.841], [-4.783, 2.599, -0.92], [-4.783, 0.642, -0.92], [-1.594, 2.599, -0.92], [-1.594, 0.642, -0.92], [-7.971, 2.599, -0.92], [-7.971, 0.642, -0.92], [-1.594, 0.002, 0.92], [-1.594, 3.239, 0.92], [-7.971, 0.002, 0.92], [-7.971, 3.239, 0.92], [-4.783, 0.002, 0.92], [-4.783, 3.239, 0.92], [-3.188, 2.599, 1.841], [-3.188, 0.642, 1.841], [0.0, 2.599, 1.841], [0.0, 0.642, 1.841], [-6.377, 2.599, 1.841], [-6.377, 0.642, 1.841], [0.0, 0.002, 3.682], [0.0, 3.239, 3.682], [-6.377, 0.002, 3.682], [-6.377, 3.239, 3.682], [-3.188, 0.002, 3.682], [-3.188, 3.239, 3.682], [-1.594, 2.597, 4.59], [-1.594, 0.643, 4.591], [-7.968, 2.6, 4.596], [-7.968, 0.643, 4.607], [-4.786, 2.601, 4.598], [-4.788, 0.644, 4.609], [-1.596, 5.19, 6.42], [-7.965, 5.197, 6.445], [-4.799, 5.201, 6.451], [-1.595, 3.237, 6.426], [-7.963, 3.243, 6.434], [-4.795, 3.246, 6.438], [-0.002, 0.639, 7.341], [-3.19, 0.647, 7.332], [-9.562, 2.59, 7.334], [-3.194, 2.598, 7.339], [-6.38, 2.617, 7.371], [-6.387, 0.659, 7.411], [-0.036, 5.173, 9.17], [-3.15, 5.191, 9.158], [-9.55, 3.233, 9.152], [-3.19, 3.252, 9.156], [-6.386, 3.29, 9.213], [-6.408, 5.242, 9.27], [-1.6, 0.638, 10.081], [-4.726, 0.707, 10.105], [-1.581, 2.66, 10.152], [-8.056, 0.639, 10.184], [-7.974, 2.671, 10.191], [-4.784, 2.756, 10.201], [-1.646, 4.714, 11.932], [-4.308, 0.648, 12.024], [-8.747, 0.657, 12.12], [-6.499, 2.028, 12.376], [-8.95, 3.281, 12.45], [-4.005, 3.429, 12.502], [-6.458, 4.589, 12.575], [-1.739, 2.032, 12.578], [-7.536, 0.704, 14.559], [-0.293, 4.628, 14.565], [-2.729, 0.649, 14.582], [-5.026, 1.946, 14.608], [-7.482, 3.296, 14.682], [-2.647, 3.249, 14.717], [-0.312, 1.975, 14.689], [-5.083, 4.572, 14.706], [-1.108, 0.666, 16.837], [-5.874, 3.261, 16.83], [-8.258, 1.958, 16.834], [-3.472, 4.564, 16.878], [-1.07, 3.279, 16.868], [-5.875, 0.681, 16.821], [-3.465, 1.947, 16.804], [-8.272, 4.576, 16.792], [-0.28, 1.971, 19.032], [-5.062, 4.559, 19.072], [-2.663, 0.662, 19.066], [-7.43, 3.266, 19.017], [-2.646, 3.264, 19.044], [-7.428, 0.67, 19.011], [-5.031, 1.99, 19.032], [-0.239, 4.571, 19.046]]}}, {"contact_face": "(10-11)", "contact_strains_percent": [-0.6, -4.9], "area_angstrom2": 66.2, "formula": "Ga64Mo16N64Rh56", "electron_barrier_eV": 1.53, "hole_barrier_eV": 1.63, "interface_energy_J_per_m2": 2.37, "k_mesh": [6, 2, 1], "largest_force_eV_per_angstrom": 0.089, "relaxation_settled": true, "thickest_mixed_layer_angstrom": 0.0, "contact_atoms": 72, "contact_atoms_over_3.6_angstrom_from_the_semiconductors": 56, "structure_from_the_learned_potential": {"lattice_angstrom": [[0.0, 5.194, 0.0], [-12.754, 0.0, 0.0], [-5.76, 2.612, 37.54]], "species": ["Rh", "Rh", "Rh", "Rh", "Rh", "Rh", "Mo", "Mo", "Rh", "Rh", "Mo", "Mo", "Rh", "Rh", "Rh", "Rh", "Rh", "Rh", "Rh", "Rh", "Ga", "N", "Ga", "N", "N", "N", "Ga", "Ga", "Ga", "Ga", "Ga", "Ga", "N", "N", "N", "N", "N", "N", "Ga", "N", "Ga", "N", "Ga", "Ga", "N", "N", "Ga", "Ga", "N", "Ga", "N", "Ga", "Ga", "N", "Ga", "N", "Ga", "N", "Ga", "N", "Ga", "N", "Ga", "N", "Ga", "N", "Ga", "N", "Ga", "N", "Ga", "N", "Ga", "N", "Ga", "N", "Ga", "N", "Ga", "N", "Ga", "N", "Ga", "N", "Ga", "N", "Ga", "N", "Ga", "N", "Ga", "N", "Ga", "N", "Ga", "N", "Ga", "N", "Ga", "N", "Ga", "N", "Ga", "N", "Ga", "N", "Ga", "N", "Ga", "N", "Ga", "N", "Ga", "N", "Ga", "N", "Ga", "N", "Ga", "N", "Ga", "Ga", "N", "N", "Ga", "Ga", "N", "N", "Ga", "Ga", "N", "N", "N", "N", "N", "N", "Ga", "Ga", "Ga", "Ga", "Ga", "Ga", "N", "N", "N", "Ga", "N", "Ga", "Rh", "Rh", "Rh", "Rh", "Rh", "Rh", "Rh", "Rh", "Mo", "Mo", "Rh", "Rh", "Mo", "Mo", "Rh", "Rh", "Rh", "Rh", "Rh", "Rh", "Rh", "Rh", "Rh", "Rh", "Rh", "Rh", "Mo", "Mo", "Mo", "Mo", "Rh", "Rh", "Rh", "Rh", "Rh", "Rh", "Rh", "Rh", "Rh", "Rh", "Rh", "Rh", "Mo", "Mo", "Mo", "Mo", "Rh", "Rh", "Rh", "Rh", "Rh", "Rh"], "cartesian_positions_angstrom": [[-10.929, 0.903, -15.277], [-4.552, 0.938, -15.267], [-4.55, 3.513, -15.199], [-10.94, 3.526, -15.206], [-6.605, 2.262, -14.172], [-0.232, 4.794, -14.118], [-0.126, 2.242, -14.076], [-6.518, 4.818, -14.044], [-2.854, 2.232, -13.637], [-9.215, 4.78, -13.649], [-9.267, 2.184, -13.548], [-2.888, 4.814, -13.5], [-11.242, 0.836, -12.559], [-4.874, 0.928, -12.528], [-4.87, 3.469, -12.333], [-11.197, 3.429, -12.298], [-7.553, 0.888, -12.116], [-1.211, 0.96, -12.111], [-1.243, 3.534, -12.033], [-7.695, 3.434, -12.023], [-4.813, 5.213, -10.182], [-4.787, 3.268, -10.18], [-11.193, 5.234, -10.162], [-11.166, 3.278, -10.17], [-1.576, 3.234, -10.026], [-7.955, 3.278, -9.995], [-7.991, 5.192, -9.911], [-1.594, 5.159, -9.9], [-3.221, 2.59, -9.279], [-9.596, 2.608, -9.26], [-6.332, 2.6, -9.227], [-12.71, 2.596, -9.215], [-3.232, 0.644, -9.197], [-9.62, 0.664, -9.174], [-6.347, 0.658, -9.146], [-12.731, 0.657, -9.128], [-3.197, 3.224, -7.396], [-9.577, 3.233, -7.381], [-3.213, 5.179, -7.338], [-6.362, 3.233, -7.361], [-9.588, 5.187, -7.327], [-12.741, 3.233, -7.357], [-6.36, 5.183, -7.314], [-12.738, 5.182, -7.299], [-7.977, 0.636, -6.441], [-1.606, 0.632, -6.441], [-7.972, 2.596, -6.46], [-1.6, 2.592, -6.461], [-4.778, 0.642, -6.413], [-4.776, 2.596, -6.439], [-11.158, 0.645, -6.405], [-11.153, 2.598, -6.432], [-4.781, -0.003, -4.58], [-4.781, 3.238, -4.599], [-1.597, -0.002, -4.593], [-1.596, 3.234, -4.613], [-11.158, -0.003, -4.575], [-11.159, 3.239, -4.594], [-7.972, -0.001, -4.594], [-7.972, 3.236, -4.611], [-6.377, 2.599, -3.682], [-6.377, 0.642, -3.682], [-3.188, 2.599, -3.682], [-3.188, 0.642, -3.682], [0.0, 2.599, -3.682], [0.0, 0.642, -3.682], [-9.565, 2.599, -3.682], [-9.565, 0.642, -3.682], [-3.188, 0.002, -1.841], [-3.188, 3.239, -1.841], [0.0, 0.002, -1.841], [0.0, 3.239, -1.841], [-9.565, 0.002, -1.841], [-9.565, 3.239, -1.841], [-6.377, 0.002, -1.841], [-6.377, 3.239, -1.841], [-4.783, 2.599, -0.92], [-4.783, 0.642, -0.92], [-1.594, 2.599, -0.92], [-1.594, 0.642, -0.92], [-11.16, 2.599, -0.92], [-11.16, 0.642, -0.92], [-7.971, 2.599, -0.92], [-7.971, 0.642, -0.92], [-1.594, 0.002, 0.92], [-1.594, 3.239, 0.92], [-11.16, 0.002, 0.92], [-11.16, 3.239, 0.92], [-7.971, 0.002, 0.92], [-7.971, 3.239, 0.92], [-4.783, 0.002, 0.92], [-4.783, 3.239, 0.92], [-3.188, 2.599, 1.841], [-3.188, 0.642, 1.841], [0.0, 2.599, 1.841], [0.0, 0.642, 1.841], [-9.565, 2.599, 1.841], [-9.565, 0.642, 1.841], [-6.377, 2.599, 1.841], [-6.377, 0.642, 1.841], [0.0, 0.002, 3.682], [0.0, 3.239, 3.682], [-9.565, 0.002, 3.682], [-9.565, 3.239, 3.682], [-6.377, 0.002, 3.682], [-6.377, 3.239, 3.682], [-3.188, 0.002, 3.682], [-3.188, 3.239, 3.682], [-1.595, 2.596, 4.581], [-1.597, 0.643, 4.598], [-11.158, 2.599, 4.595], [-11.159, 0.641, 4.611], [-7.972, 2.597, 4.576], [-7.972, 0.644, 4.594], [-4.779, 2.598, 4.594], [-4.782, 0.64, 4.612], [-7.977, 5.202, 6.432], [-7.974, 3.25, 6.405], [-1.601, 5.2, 6.439], [-1.599, 3.246, 6.413], [-4.777, 5.196, 6.461], [-11.159, 5.2, 6.461], [-11.154, 3.24, 6.441], [-4.771, 3.236, 6.44], [-6.392, 2.595, 7.3], [-0.016, 2.596, 7.315], [-6.39, 0.645, 7.357], [-0.016, 0.646, 7.361], [-9.542, 2.6, 7.328], [-3.164, 2.591, 7.337], [-9.555, 0.646, 7.381], [-3.181, 0.636, 7.395], [-6.398, 3.268, 9.129], [-0.029, 3.269, 9.146], [-9.51, 3.275, 9.175], [-3.145, 3.255, 9.195], [-6.421, 5.207, 9.216], [-0.046, 5.21, 9.227], [-9.534, 5.219, 9.26], [-3.156, 5.201, 9.279], [-4.78, 2.577, 9.902], [-11.137, 2.611, 9.914], [-11.177, 0.695, 9.996], [-4.802, 0.651, 10.028], [-7.966, 0.695, 10.17], [-7.934, 2.65, 10.162], [-1.592, 0.685, 10.181], [-1.563, 2.631, 10.181], [-11.447, 0.848, 12.022], [-5.146, 0.952, 12.035], [-11.596, 3.495, 12.119], [-5.184, 3.568, 12.113], [-7.944, 0.846, 12.302], [-1.517, 0.881, 12.332], [-1.518, 3.533, 12.528], [-7.903, 3.447, 12.56], [-3.501, 2.23, 13.498], [-9.88, 4.791, 13.548], [-9.933, 2.195, 13.645], [-3.54, 4.84, 13.633], [-12.631, 2.231, 14.047], [-6.269, 4.848, 14.08], [-6.16, 2.208, 14.118], [-12.543, 4.872, 14.172], [-8.208, 0.942, 15.205], [-1.844, 0.929, 15.197], [-1.843, 3.549, 15.27], [-8.219, 3.512, 15.279], [-10.809, 0.928, 15.804], [-4.451, 3.54, 15.766], [-10.831, 3.514, 15.784], [-4.441, 0.935, 15.777], [-0.128, 2.227, 16.848], [-6.5, 4.833, 16.849], [-0.115, 4.832, 16.856], [-6.488, 2.23, 16.855], [-2.742, 2.237, 17.387], [-9.119, 4.83, 17.398], [-2.731, 4.839, 17.426], [-9.101, 2.224, 17.437], [-4.783, 0.926, 18.49], [-11.159, 3.525, 18.493], [-4.785, 3.538, 18.487], [-11.158, 0.946, 18.498], [-0.998, 0.944, 19.041], [-7.372, 3.537, 19.052], [-0.996, 3.525, 19.047], [-7.372, 0.925, 19.049], [-3.054, 2.226, 20.102], [-9.425, 4.84, 20.114], [-3.036, 4.832, 20.143], [-9.412, 2.237, 20.153], [-5.665, 2.232, 20.685], [-12.038, 4.834, 20.684], [-5.656, 4.834, 20.69], [-12.028, 2.229, 20.691], [-7.713, 0.938, 21.763], [-1.324, 3.517, 21.756], [-7.705, 3.543, 21.77], [-1.346, 0.931, 21.735]]}, "structure_relaxed_in_r2scan": {"lattice_angstrom": [[0.0, 5.194, 0.0], [-12.754, 0.0, 0.0], [-5.735, 2.614, 37.557]], "species": ["Rh", "Rh", "Rh", "Rh", "Rh", "Rh", "Mo", "Mo", "Rh", "Rh", "Mo", "Mo", "Rh", "Rh", "Rh", "Rh", "Rh", "Rh", "Rh", "Rh", "Ga", "N", "Ga", "N", "N", "N", "Ga", "Ga", "Ga", "Ga", "Ga", "Ga", "N", "N", "N", "N", "N", "N", "Ga", "N", "Ga", "N", "Ga", "Ga", "N", "N", "Ga", "Ga", "N", "Ga", "N", "Ga", "Ga", "N", "Ga", "N", "Ga", "N", "Ga", "N", "Ga", "N", "Ga", "N", "Ga", "N", "Ga", "N", "Ga", "N", "Ga", "N", "Ga", "N", "Ga", "N", "Ga", "N", "Ga", "N", "Ga", "N", "Ga", "N", "Ga", "N", "Ga", "N", "Ga", "N", "Ga", "N", "Ga", "N", "Ga", "N", "Ga", "N", "Ga", "N", "Ga", "N", "Ga", "N", "Ga", "N", "Ga", "N", "Ga", "N", "Ga", "N", "Ga", "N", "Ga", "N", "Ga", "N", "Ga", "N", "Ga", "Ga", "N", "N", "Ga", "Ga", "N", "N", "Ga", "Ga", "N", "N", "N", "N", "N", "N", "Ga", "Ga", "Ga", "Ga", "Ga", "Ga", "N", "N", "N", "Ga", "N", "Ga", "Rh", "Rh", "Rh", "Rh", "Rh", "Rh", "Rh", "Rh", "Mo", "Mo", "Rh", "Rh", "Mo", "Mo", "Rh", "Rh", "Rh", "Rh", "Rh", "Rh", "Rh", "Rh", "Rh", "Rh", "Rh", "Rh", "Mo", "Mo", "Mo", "Mo", "Rh", "Rh", "Rh", "Rh", "Rh", "Rh", "Rh", "Rh", "Rh", "Rh", "Rh", "Rh", "Mo", "Mo", "Mo", "Mo", "Rh", "Rh", "Rh", "Rh", "Rh", "Rh"], "cartesian_positions_angstrom": [[-10.931, 0.91, -15.282], [-4.556, 0.935, -15.287], [-4.55, 3.52, -15.205], [-10.952, 3.517, -15.203], [-6.618, 2.24, -14.208], [-0.25, 4.809, -14.14], [-0.143, 2.234, -14.047], [-6.543, 4.796, -14.005], [-2.859, 2.227, -13.682], [-9.207, 4.782, -13.684], [-9.286, 2.181, -13.534], [-2.908, 4.794, -13.484], [-11.236, 0.812, -12.569], [-4.86, 0.899, -12.537], [-4.867, 3.444, -12.353], [-11.162, 3.412, -12.303], [-7.556, 0.892, -12.126], [-1.238, 0.969, -12.128], [-1.24, 3.541, -12.047], [-7.716, 3.437, -12.029], [-4.808, 5.23, -10.188], [-4.788, 3.285, -10.19], [-11.187, 5.252, -10.176], [-11.161, 3.294, -10.173], [-1.575, 3.233, -10.035], [-7.951, 3.275, -9.991], [-7.989, 5.192, -9.92], [-1.584, 5.16, -9.906], [-3.223, 2.6, -9.28], [-9.595, 2.613, -9.258], [-6.327, 2.609, -9.223], [-12.706, 2.602, -9.218], [-3.222, 0.653, -9.187], [-9.615, 0.671, -9.163], [-6.345, 0.67, -9.134], [-12.723, 0.663, -9.118], [-3.198, 3.232, -7.391], [-9.578, 3.24, -7.374], [-3.209, 5.186, -7.344], [-6.359, 3.242, -7.353], [-9.587, 5.192, -7.334], [-12.74, 3.238, -7.353], [-6.361, 5.19, -7.318], [-12.736, 5.187, -7.304], [-7.976, 0.642, -6.437], [-1.604, 0.637, -6.437], [-7.972, 2.601, -6.462], [-1.6, 2.596, -6.465], [-4.776, 0.645, -6.411], [-4.775, 2.599, -6.439], [-11.156, 0.647, -6.401], [-11.154, 2.599, -6.433], [-4.781, -0.002, -4.585], [-4.78, 3.238, -4.595], [-1.597, -0.001, -4.599], [-1.596, 3.236, -4.61], [-11.158, -0.003, -4.579], [-11.158, 3.24, -4.591], [-7.972, 0.0, -4.6], [-7.972, 3.237, -4.608], [-6.377, 2.599, -3.682], [-6.377, 0.642, -3.682], [-3.188, 2.599, -3.682], [-3.188, 0.642, -3.682], [0.0, 2.599, -3.682], [0.0, 0.642, -3.682], [-9.565, 2.599, -3.682], [-9.565, 0.642, -3.682], [-3.188, 0.002, -1.841], [-3.188, 3.239, -1.841], [0.0, 0.002, -1.841], [0.0, 3.239, -1.841], [-9.565, 0.002, -1.841], [-9.565, 3.239, -1.841], [-6.377, 0.002, -1.841], [-6.377, 3.239, -1.841], [-4.783, 2.599, -0.92], [-4.783, 0.642, -0.92], [-1.594, 2.599, -0.92], [-1.594, 0.642, -0.92], [-11.16, 2.599, -0.92], [-11.16, 0.642, -0.92], [-7.971, 2.599, -0.92], [-7.971, 0.642, -0.92], [-1.594, 0.002, 0.92], [-1.594, 3.239, 0.92], [-11.16, 0.002, 0.92], [-11.16, 3.239, 0.92], [-7.971, 0.002, 0.92], [-7.971, 3.239, 0.92], [-4.783, 0.002, 0.92], [-4.783, 3.239, 0.92], [-3.188, 2.599, 1.841], [-3.188, 0.642, 1.841], [0.0, 2.599, 1.841], [0.0, 0.642, 1.841], [-9.565, 2.599, 1.841], [-9.565, 0.642, 1.841], [-6.377, 2.599, 1.841], [-6.377, 0.642, 1.841], [0.0, 0.002, 3.682], [0.0, 3.239, 3.682], [-9.565, 0.002, 3.682], [-9.565, 3.239, 3.682], [-6.377, 0.002, 3.682], [-6.377, 3.239, 3.682], [-3.188, 0.002, 3.682], [-3.188, 3.239, 3.682], [-1.596, 2.596, 4.585], [-1.597, 0.643, 4.594], [-11.158, 2.598, 4.6], [-11.159, 0.641, 4.607], [-7.973, 2.595, 4.58], [-7.972, 0.644, 4.59], [-4.78, 2.597, 4.599], [-4.781, 0.64, 4.61], [-7.979, 5.2, 6.433], [-7.976, 3.248, 6.4], [-1.604, 5.2, 6.439], [-1.602, 3.246, 6.41], [-4.779, 5.197, 6.464], [-11.16, 5.202, 6.462], [-11.156, 3.243, 6.436], [-4.775, 3.238, 6.436], [-6.396, 2.595, 7.303], [-0.017, 2.598, 7.318], [-6.393, 0.647, 7.352], [-0.02, 0.65, 7.352], [-9.545, 2.601, 7.334], [-3.169, 2.594, 7.344], [-9.555, 0.649, 7.373], [-3.181, 0.641, 7.39], [-6.409, 3.266, 9.117], [-0.034, 3.274, 9.133], [-9.518, 3.276, 9.162], [-3.157, 3.257, 9.185], [-6.428, 5.207, 9.217], [-0.054, 5.214, 9.221], [-9.539, 5.218, 9.257], [-3.158, 5.204, 9.279], [-4.794, 2.57, 9.906], [-11.143, 2.604, 9.921], [-11.184, 0.687, 9.989], [-4.806, 0.643, 10.035], [-7.974, 0.705, 10.172], [-7.946, 2.664, 10.175], [-1.593, 0.696, 10.187], [-1.572, 2.641, 10.186], [-11.433, 0.852, 12.025], [-5.157, 0.959, 12.044], [-11.599, 3.502, 12.12], [-5.164, 3.582, 12.122], [-7.987, 0.828, 12.303], [-1.529, 0.862, 12.35], [-1.54, 3.511, 12.533], [-7.918, 3.423, 12.565], [-3.492, 2.212, 13.478], [-9.869, 4.791, 13.53], [-9.947, 2.2, 13.679], [-3.541, 4.838, 13.677], [-12.611, 2.214, 14.001], [-6.257, 4.846, 14.043], [-6.15, 2.227, 14.134], [-12.536, 4.852, 14.202], [-8.203, 0.936, 15.197], [-1.852, 0.938, 15.199], [-1.846, 3.547, 15.282], [-8.225, 3.522, 15.278], [-10.806, 0.919, 15.822], [-4.439, 3.541, 15.787], [-10.823, 3.51, 15.796], [-4.448, 0.942, 15.797], [-0.129, 2.224, 16.85], [-6.503, 4.828, 16.849], [-0.108, 4.829, 16.843], [-6.48, 2.23, 16.842], [-2.733, 2.232, 17.396], [-9.113, 4.825, 17.399], [-2.74, 4.84, 17.449], [-9.107, 2.219, 17.457], [-4.787, 0.921, 18.509], [-11.158, 3.52, 18.503], [-4.784, 3.531, 18.499], [-11.16, 0.936, 18.516], [-0.98, 0.936, 19.034], [-7.355, 3.531, 19.052], [-0.981, 3.52, 19.048], [-7.352, 0.921, 19.041], [-3.032, 2.22, 20.093], [-9.398, 4.841, 20.102], [-3.026, 4.826, 20.152], [-9.406, 2.232, 20.155], [-5.658, 2.231, 20.709], [-12.032, 4.83, 20.708], [-5.636, 4.829, 20.702], [-12.01, 2.224, 20.701], [-7.691, 0.944, 21.754], [-1.315, 3.511, 21.755], [-7.699, 3.543, 21.763], [-1.332, 0.92, 21.728]]}}], "notes_on_the_results": {"notes": ["the search could add or remove atoms at the chemical potentials given, as if from a reservoir, and the interface energy includes what that gained; had the two crystals been their only source, with pure elements left over, the same cells would give 2.30 J/m², or less if those elements reacted in turn"]}, "run_times": ["structure search with the learned potential PET-MAD, 3 runs (144 to 200 atoms): 647 to 1,640 s each on 16 vCPUs (AMD EPYC, Intel Xeon).", "r²SCAN relaxation in our DFT code, 3 runs (144 to 200 atoms): 248 to 657 s each on 16 vCPUs (AMD EPYC).", "r²SCAN single point in our DFT code (200 atoms): 1,188 s on 16 vCPUs (AMD EPYC).", "r²SCAN single point in our DFT code, 2 runs (144 to 200 atoms): 287 to 371 s each on 16 vCPUs (AMD EPYC, Intel Xeon)."]}